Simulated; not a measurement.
{"property": "XPS core-level shifts at a defect", "host": "Hf₀.₅Zr₀.₅O₂ in hafnia's polar orthorhombic form, with Hf and Zr in alternate (001) planes", "formula": "HfZrO4", "space_group": "Pc", "defect": "an interstitial H", "symbol": "H_i(+1)", "charge": 1, "series": ["Core-level shifts of the host's atoms around an interstitial guest in Hf₀.₅Zr₀.₅O₂ in hafnia's polar orthorhombic form, with Hf and Zr in alternate (001) planes"], "method": "Every value is calculated by DFT, and not measured, in the plane-wave PAW program VASP 6.6.1. The cell has 144 sites, on a lattice from r²SCAN in our DFT code, with one mean-value k-point, a cutoff of 410 eV and the PAW files H, Hf_sv_GW, O and Zr_sv. The start is the lowest state of this charge in an earlier search of many sites, shapes and spins, in r²SCAN and HSE06. Its relaxation is in the meta-GGA r²SCAN, as a closed shell. That state's bonds, charges and core levels are used to choose at most three atoms, within 5.5 Å of the defect. On that structure, r²SCAN, the screened hybrid HSE06 and the GGA PBEsol give each one's binding energy as the difference of two total energies (ΔSCF), without and with a whole core hole. Its electron leaves the cell, the valence electrons relax, and the atoms and the other core electrons are held. The hole has no spin, and there is no spin–orbit coupling. Such an energy holds a constant of the PAW file, so only its shift is given, from a reference in the same supercell. Our own code aligns each cell with the perfect one by its far atoms' core levels, and takes out the potential of a charged defect's images, as Kumagai and Oba's point charges (Phys. Rev. B 89, 195205) in the crystal's calculated static permittivity. Bader charges are from critic2, with the smooth valence density summed in the whole density's basins, so they can differ from all-electron ones. The warm-ups start from neutral atoms' density, which in a charged cell draws a harmless warning from VASP's mixer (BRMIX).", "definitions": "A positive shift is to a higher binding energy. It's that between two peaks of one sample, with one Fermi level, in the limit of few defects. A defect that moves the Fermi level also moves all the peaks together, which isn't counted. A charged defect's own potential is counted, with no screening by free carriers or by a nearby defect of the other sign. The initial-state part is from the Kohn–Sham core level in the ground state, and the screening part is the rest, which is negative where the electrons screen the hole better than at the reference. The final state is the one that an SCF with a closed shell reached, and there are no satellites, widths or intensities. Few atoms lie beside a dilute defect, so a shift doesn't show that its peak could be seen. A small v is a vacancy.", "lab_check": "This method missed its lab check, whose mark was a mean miss of 25%. On 36 shifts of a host's atom with one or two known bonds changed, r²SCAN's mean miss was 0.63 eV, or 56% of the measured shifts' mean size (59% in HSE06 and 52% in PBEsol). Of the 34 that were measured at 0.3 eV or more, it gave 33 the right sign and 1 almost no shift, but it gave the smaller shift of Si–H in silicon the wrong sign. All are lines of O, C, Si, Ge or As, so no metal's line was checked, and none was measured at a lone defect in a bulk crystal. They are of the same bond at a surface, at an interface or in a film, where its strain, screening and charge differ. Our shift was too large in 13 of the 14 where our defect was charged (mostly O–H), and too small in 15 of the 22 where it was neutral. On 6 shifts between two forms of a guest, mostly in heavily doped or implanted samples, r²SCAN's mean miss was 2.55 eV (89%), with every sign right. Most of that miss is from two shifts in SiO₂ between forms of opposite charge, which it made about 2.5 times too large.", "known_error": "In our tests in r²SCAN, a cell about twice as large moved 35 shifts at 16 charged defects by a mean 0.02 eV (1.5% of their mean size) and at most 0.08, and 12 shifts at 6 neutral ones by a mean 0.04 eV (6%) and at most 0.15, at a deep defect in silicon. A cutoff of 600 eV with harder PAW files for the light elements moved 20 shifts by a mean 0.01 eV (0.7%). Like atoms' core levels in the perfect cells differ by up to 0.04 eV, and mostly by under 0.01, so a shift of under 0.1 eV means little. Searching 61 defects again, with three times the random moves, found a lower state at 7 of their 183 stable charges (4%).", "notes": ["H has no core level.", "In our tests on a few gas molecules, this PAW file for Hf, with its frozen core, made Hf 4f shifts from the HfO₂ molecule's line about 0.3 eV (19%) larger than all-electron ΔSCF's in PySCF."], "lines": [{"line": "O 1s", "atom": "O2", "which": "an O that is bonded to H, and is on or near a site of its own, 1.0 Å from the nearest part of the defect", "neighbours_in_r²SCAN": "1 H at 0.98 Å, 2 Hf at 2.16 to 2.26 Å and 1 Zr at 2.35 Å", "Bader_charge_in_r²SCAN_e": -1.36, "against": "the line of O on the same kind of site in the perfect crystal", "shift_eV": {"r²SCAN": 2.56, "HSE06": 2.6, "PBEsol": 2.36}, "shift_from_the_mean_line_of_all_its_sites_eV": {"r²SCAN": 2.34, "HSE06": 2.36, "PBEsol": 2.13}, "agreement_between_methods": "The three methods agree on the sign. They span 0.24 eV, or 10% of their mean size.", "parts_in_r²SCAN_eV": {"initial_state": 1.85, "screening": 0.71}, "alignment_and_images_included_in_r²SCAN_eV": 0.15, "reference_sites_in_r²SCAN": [{"share": 0.25, "neighbours": "2 Hf at 2.12 to 2.24 Å and 2 Zr at 2.15 to 2.26 Å", "Bader_charge_e": -1.34, "shift_from_the_mean_eV": 0.21}, {"share": 0.25, "neighbours": "2 Hf at 2.13 to 2.25 Å and 2 Zr at 2.13 to 2.26 Å", "Bader_charge_e": -1.34, "shift_from_the_mean_eV": 0.23}, {"is_this_atom's": true, "share": 0.25, "neighbours": "2 Hf at 2.04 to 2.13 Å and 1 Zr at 2.17 Å", "Bader_charge_e": -1.32, "shift_from_the_mean_eV": -0.22}, {"share": 0.25, "neighbours": "2 Zr at 2.04 to 2.16 Å and 1 Hf at 2.13 Å", "Bader_charge_e": -1.32, "shift_from_the_mean_eV": -0.22}]}, {"line": "Hf 4f", "atom": "Hf6", "which": "of the Hf at and around the defect, the one with the largest initial-state shift, which is on or near a site of its own, 2.5 Å from the nearest part of the defect", "neighbours_in_r²SCAN": "7 O at 2.08 to 2.19 Å and 1 H at 2.46 Å", "Bader_charge_in_r²SCAN_e": 2.65, "against": "the line of Hf in the perfect crystal", "shift_eV": {"r²SCAN": 0.25, "HSE06": 0.26, "PBEsol": 0.23}, "agreement_between_methods": "The three methods agree on the sign. They span 0.03 eV, or 12% of their mean size.", "parts_in_r²SCAN_eV": {"initial_state": 0.23, "screening": 0.02}, "alignment_and_images_included_in_r²SCAN_eV": 0.15, "reference_sites_in_r²SCAN": [{"neighbours": "7 O at 2.04 to 2.25 Å", "Bader_charge_e": 2.66}]}, {"line": "Zr 3d", "atom": "Zr21", "which": "of the Zr at and around the defect, the one with the largest initial-state shift, which is on or near a site of its own, 4.3 Å from the nearest part of the defect", "neighbours_in_r²SCAN": "7 O at 2.02 to 2.32 Å", "Bader_charge_in_r²SCAN_e": 2.67, "against": "the line of Zr in the perfect crystal", "shift_eV": {"r²SCAN": 0.18, "HSE06": 0.18, "PBEsol": 0.18}, "agreement_between_methods": "The three methods agree on the sign. They span 0.00 eV, or 0% of their mean size.", "parts_in_r²SCAN_eV": {"initial_state": 0.18, "screening": 0.0}, "alignment_and_images_included_in_r²SCAN_eV": 0.14, "reference_sites_in_r²SCAN": [{"neighbours": "7 O at 2.04 to 2.26 Å", "Bader_charge_e": 2.67}]}], "structure_in_r²SCAN": {"shape": "One H lies between the sites, with 1 O at 0.98 Å.", "largest_force_eV_per_Å": 0.02, "triplet_above_the_closed_shell_at_this_structure_and_k_point_eV": 4.62, "nearest_and_most_shifted_atoms": {"columns": "atom, x, y and z (Å from the defect's middle), Bader charge (e), and initial-state shift (eV; Hf 4f, O 1s and Zr 3d) from its own site in the perfect crystal, or for one of the defect's own atoms from its reference", "rows": ["H1 0.000 0.000 0.000 +0.64 –", "O2 -0.739 0.562 -0.303 -1.36 +1.85", "O3 1.076 -1.360 -0.940 -1.35 +0.27", "O4 1.782 1.282 -0.374 -1.33 +0.18", "Zr5 -0.256 -0.473 -2.355 +2.65 +0.18", "Hf6 0.121 2.432 0.351 +2.65 +0.23", "O7 1.305 -1.384 1.565 -1.35 +0.12", "O8 -1.529 -1.736 -0.960 -1.35 +0.17", "O9 0.574 1.301 2.114 -1.32 +0.12", "Hf10 -2.644 -0.471 0.345 +2.65 +0.20", "O11 -1.319 -1.777 1.567 -1.34 +0.15", "Hf12 2.725 -0.412 0.312 +2.65 +0.12", "Hf13 0.058 -2.788 0.312 +2.65 +0.15", "Zr14 -0.275 -0.398 2.870 +2.67 +0.14", "O15 -2.065 0.563 2.126 -1.32 +0.09", "O16 0.586 1.273 -2.948 -1.32 +0.15", "O17 -1.477 3.218 -0.926 -1.34 +0.23", "O18 1.312 -1.416 -3.516 -1.34 +0.27", "O19 -1.326 -1.820 -3.539 -1.33 +0.21", "O20 1.327 3.671 1.582 -1.33 +0.29", "Zr21 2.377 -2.793 -2.227 +2.67 +0.18", "O22 -3.961 -1.431 1.596 -1.33 +0.24"]}, "primitive_cell_Å": ["0.0000 5.0511 0.0000", "-0.0077 0.0000 5.0781", "5.2654 0.0000 -0.0080"], "supercell_matrix": [[-2, 1, -1], [1, -2, -1], [-1, -2, 1]], "nearest_image_Å": 12.5}, "run_times": ["r²SCAN relaxation in VASP, with core levels and a triplet's single point (145 atoms): 948 s on 16 vCPUs (AMD EPYC).", "r²SCAN relaxation of the perfect cell in VASP, with core levels (144 atoms): 748 s on 16 vCPUs (AMD EPYC).", "r²SCAN single point in VASP, and its Bader charges in critic2, 2 runs (144 to 145 atoms): 199 to 243 s each on 16 vCPUs (AMD EPYC).", "r²SCAN single points without a core hole and with each, in VASP, from a semilocal warm-up, 4 runs (144 to 145 atoms): 438 to 1,322 s each on 16 vCPUs (AMD EPYC, Intel Xeon).", "HSE06 single point without a core hole, in VASP, from a semilocal warm-up, 2 runs (144 to 145 atoms): 1,276 to 1,378 s each on 16 vCPUs (AMD EPYC, Intel Xeon).", "HSE06 single point with a core hole, in VASP, from a semilocal warm-up, 9 runs (144 to 145 atoms): 953 to 1,889 s each on 16 vCPUs (AMD EPYC, Intel Xeon).", "PBEsol single points without a core hole and with each, in VASP, from a semilocal warm-up, 4 runs (144 to 145 atoms): 208 to 642 s each on 16 vCPUs (AMD EPYC).", "PBEsol single point without a core hole, in VASP, from a semilocal warm-up (144 atoms): 122 s on 16 vCPUs (AMD EPYC)."]}